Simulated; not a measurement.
{"formula": "Sc3IrAl3Ge2", "space_group": "P-62m", "property": "plasma frequency and Fermi velocity", "method": {"name": "r²SCAN", "program": "The DFT code and BoltzTraP2 26.3.1", "known_error": "In our tests on 28 metals, its plasma frequencies missed the measured ones by 13% in the median and were mostly too high, most of all in the magnets Fe and FeSn, at 1.7 and 2.6 times the measured."}, "notes": ["BoltzTraP2 interpolated the bands from 126 irreducible k-points. The sums over the Fermi surface are at 300 K, without spin–orbit coupling. The plasma frequency is Drude's, unscreened. All electrons are taken to have one mean free path λ, which isn't calculated. Correlations that make electrons heavier are left out."], "structure": {"cell": {"a": 6.665, "c": 4.074}, "sites": [["Sc", "3f", 0.4139, 0, 0], ["Ir", "1a", 0, 0, 0], ["Al", "3g", 0.7641, 0, 0.5], ["Ge", "2d", "1/3", "2/3", 0.5]], "relaxed_in": "r²SCAN", "starting_structure": "a calculated one from the Open Quantum Materials Database"}, "values": {"plasma_frequency_eV": 2.77, "rms_fermi_velocity_1e5_m_per_s": 4.33, "resistivity_times_mean_free_path_1e-16_ohm_m2": 28.9, "lowest_plasma_frequency_eV": 2.64, "highest_plasma_frequency_eV": 3.03, "resistivity_times_mean_free_path_along_best_axis_1e-16_ohm_m2": 21.0, "resistivity_times_mean_free_path_along_worst_axis_1e-16_ohm_m2": 35.6}, "ground_state": {"method": "r²SCAN", "program": "dft", "energy_above_hull_meV_per_atom": 0, "magnetic_order": "none"}, "notes_on_the_results": {"notes": ["The plasma frequency is 2.64 eV in the ab plane and 3.03 along c, with a root mean square of 2.77. On their own k-mesh, these sums have 0.27 states per eV and atom at the Fermi level.", "The resistivity times λ is 35.6 × 10⁻¹⁶ Ω m² in the ab plane and 21.0 along c, with a harmonic mean of 28.9."]}, "run_times": {"this_property": ["r²SCAN single point with band energies, 2 runs (9 atoms, 360 k-points): 19 s (bands at 56 k-points) and 19 s (bands at 126 k-points) on 4 vCPUs (AMD EPYC).", "r²SCAN single point with band energies (9 atoms, 360 k-points, bands at 320 k-points): 20 s on 16 vCPUs (AMD EPYC).", "BoltzTraP2, band interpolation and Boltzmann transport, 2 runs (9 atoms, 6 bands): 4 s (56 irreducible k-points) and 4 s (126 irreducible k-points) on 4 vCPUs (AMD EPYC).", "Together these used 8.4 vCPU-minutes."]}}